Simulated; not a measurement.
{"subject": "Diffusion of one Cu adatom at an A step (with a square microfacet) of Ti(0001)", "series": ["Adatoms at an A step (with a square microfacet) of Ti(0001), in which the adatom changes", "Cu adatoms at an A step (with a square microfacet) of metals' close-packed faces, in which the substrate's metal changes"], "substrate": "The cell has Ti₁₀₈ and one adatom, in 8.70 × 20.62 Å at 90°, and is 25.1 Å high. It was cut from the hcp crystal (a = 2.901 Å in PBEsol, and r²SCAN+rVV10's c/a of 1.580), with close-packed rows along x, and its lowest 54 atoms are held. The slab is the vicinal (1 0 -1 8) face, whose straight steps have no kinks and lie only four or five rows apart. In PBEsol the slab's moments of over 0.3 μB are of both signs. The clean slab was relaxed in each semilocal method, also from one random shake, which found nothing lower by over 0.02 eV. No other reconstruction was tried, whatever the real face does.", "method": {"PBEsol": "Plane-wave PAW in the DFT code, with a cutoff of 420 eV (the middle of a smooth one), 4 × 2 k-points shifted off Γ, Gaussian smearing of 0.15 eV extrapolated to zero, and a dipole correction. Spin is collinear, with a free moment. Each site and saddle is converged to 0.03 eV/Å on DFT's own forces, and each saddle's DFT curvature along its path is negative or nearly zero, unless a doubt says otherwise. Forces had an SCF tolerance of 1e-6 eV an atom, which is looser than the default. Each energy had the default, and the program's search for lower electronic states. In a magnetic slab that search keeps the order of the slab's moments.", "r²SCAN+rVV10": "Converged in the same way at its own lattice constant (+0.9%), with a cutoff of 450 eV. PBEsol's points didn't give its barriers, so it had a search of its own, from those paths.", "RPBE": "Converged in the same way at its own lattice constant (+2.3%), with a cutoff of 420 eV. PBEsol's points didn't give its barriers, so it had a search of its own, from those paths.", "search": "The learned potential PET-MAD-S v1.6.0 and then PET-OMat-S v1.0.0, corrected to this case's 53 PBEsol points, proposed the structures. From 20 unlike places it found 5 sites and traced 4 paths between sites, and 5 exchanges with one surface atom, of which DFT followed the lowest if it came within about 0.6 eV of the hops. Every energy here is DFT's, but which sites a saddle joins, and the stability of each point in other directions, rest on that corrected potential.", "left_out": "The energies have no zero-point or thermal part, and no spin–orbit coupling. The cell is neutral, and the surface has no defects but those named."}, "known_errors": ["Against 5 measured barriers along steps, r²SCAN+rVV10's median error is 35% (0.27 eV), and against 10 measured Ehrlich–Schwoebel barriers it is 0.15 eV (120% of their mean size), with 0.68 eV the worst. PBEsol's are 39% and 136%, and RPBE's 30% and 98%. Always guessing the median measured value would err by 18% and 0.05 eV (44%), so both miss our marks. It was noticed afterwards that one measured descent probably counts from a trap at the step's brink. Counted so, r²SCAN+rVV10's median error falls to 0.10 eV (85%), which still misses. Real steps have kinks, at which descent can be easier. On flat faces, mostly of metals, r²SCAN+rVV10's barriers have a median error of 26% against 87 measurements, which misses our mark of 20%.", "Against 26 measured adsorption energies of metal atoms, nearly all on metals, r²SCAN+rVV10's median error is 26% (0.53 eV; always guessing the measured median gives 15%), and it binds too strongly in 21. That misses our mark of 10%.", "A harder search from other starts, begun on another potential, was made for 7 random cases of this sort (1 slower one had not ended, and may do worse). It changed none of 27 barriers by over 0.03 eV, and 1 more had a value in only one of the searches. Rearranged structures are only met by chance, and it met one over 0.1 eV below the usual search's lowest in none of those cases.", "In 4 random cases at steps, one more layer with a finer k-mesh and more vacuum changed barriers by a mean of 0.02 eV (4% of their mean size) and at most 0.05 eV, and adsorption energies by a mean of 0.01 eV (1% or less of their mean size) and at most 0.01 eV. It changed one case's Ehrlich–Schwoebel barriers by more, from +0.09 to -0.06 eV by a hop, and from -0.07 to -0.16 by exchange. Wider terraces weren't tried. "], "meanings": "An adsorption energy is from the clean slab and the free atom, and is negative where the atom binds. The terrace's hop runs along the step, between the first and second rows behind the edge's own. A barrier for descending counts from the lowest site at the brink, or from the terrace's if the brink has none. An Ehrlich–Schwoebel barrier is the descent's saddle less that of the terrace's hop. In an exchange the adatom takes the place of an atom of the edge, and pushes it out to the step's foot. Exchange on the terrace and along the foot isn't covered, though on some (100) faces it is the terrace's easier move.", "doubts": ["Some of these results are doubtful; see the notes after them."], "energies_eV": {"barrier for hopping on the terrace": {"PBEsol": 0.055, "RPBE": 0.04}, "barrier for hopping along the step's foot": {"PBEsol": 0.311, "r²SCAN+rVV10": 0.322, "RPBE": 0.267}, "barrier for descending by a hop": {"PBEsol": 0.783, "r²SCAN+rVV10": 0.747, "RPBE": 0.586}, "Ehrlich–Schwoebel barrier, by a hop": {"PBEsol": 0.836, "RPBE": 0.58}, "barrier for descending by exchange": {"PBEsol": 0.293, "r²SCAN+rVV10": 0.233, "RPBE": 0.458}, "Ehrlich–Schwoebel barrier, by exchange": {"PBEsol": 0.346, "RPBE": 0.452}, "energy at the step's foot, from the terrace": {"PBEsol": -0.465, "RPBE": -0.452}, "adsorption energy at the step's foot": {"PBEsol": -4.359, "r²SCAN+rVV10": -4.35, "RPBE": -3.51}}, "not_found": ["r²SCAN+rVV10 has no barrier for hopping on the terrace, as its search found no stable site or no path for that."], "agreement_between_methods": ["The barrier for hopping along the step's foot spans 0.055 eV among these 3 methods, or 18% of their mean size.", "The adsorption energy at the step's foot spans 0.849 eV among these 3 methods, or 21% of their mean size.", "Of descent by a hop and descent by exchange, descent by exchange is lower in PBEsol, r²SCAN+rVV10 and RPBE.", "They agree on the sign of each energy that more than one of them gives."], "rates_per_second": {"about": "At 25, 100, 250 and 400 °C, for crossing one copy of that saddle from the site that its barrier counts from, by transition-state theory with no tunnelling or recrossing. Every method takes PBEsol's prefactors, which treat the adatom alone, on a held slab, as a quantum harmonic oscillator. The prefactors haven't been checked against measurements, and an error of 0.1 eV in a barrier changes a rate 49-fold at 25 °C and 5.6-fold at 400 °C.", "hopping on the terrace": {"prefactor": "2.2e12, 2.2e12, 2.2e12, 2.2e12 (from vibrations of 2.3, 2.4 and 5.0 THz at the site, and 2.6 and 4.9 THz across the saddle)", "note": "The barrier is under 3 kT from 25 °C in PBEsol and RPBE. The motion is then no longer by separate hops, and the rate is only a scale.", "PBEsol": "2.6e11, 3.9e11, 6.4e11, 8.4e11", "RPBE": "4.6e11, 6.3e11, 8.9e11, 1.1e12", "fastest_over_slowest": "1.8, 1.6, 1.4, 1.3"}, "hopping along the step's foot": {"prefactor": "3.0e12, 3.0e12, 3.0e12, 3.0e12 (from vibrations of 3.0, 3.1 and 4.5 THz at the site, and 2.8 and 5.0 THz across the saddle)", "PBEsol": "1.7e7, 1.9e8, 3.0e9, 1.4e10", "r²SCAN+rVV10": "1.1e7, 1.3e8, 2.4e9, 1.2e10", "RPBE": "9.2e7, 7.4e8, 8.0e9, 3.0e10", "fastest_over_slowest": "8.5, 5.5, 3.4, 2.6"}, "descending by a hop": {"prefactor": "2.0e12, 2.0e12, 2.0e12, 2.0e12 (from vibrations of 2.1, 2.5 and 5.1 THz at the site, and 3.0 and 4.7 THz across the saddle)", "PBEsol": "1.2e-1, 5.2e1, 5.6e4, 2.7e6", "r²SCAN+rVV10": "4.7e-1, 1.6e2, 1.3e5, 5.0e6", "RPBE": "2.5e2, 2.4e4, 4.5e6, 8.1e7", "fastest_over_slowest": "2.1e3, 4.6e2, 79, 30"}, "descending by exchange": {"prefactor": "2.2e12, 2.2e12, 2.2e12, 2.2e12 (assumed to be that for hopping on the terrace, so these rates may be tenfold off or more)", "PBEsol": "2.4e7, 2.4e8, 3.3e9, 1.4e10", "r²SCAN+rVV10": "2.5e8, 1.6e9, 1.2e10, 3.9e10", "RPBE": "4.0e4, 1.4e6, 8.4e7, 8.1e8", "fastest_over_slowest": "6.4e3, 1.1e3, 1.5e2, 48"}}, "sites_and_saddles_in_PBEsol": {"terrace site": {"nearest_neighbours_A": "2 Ti at 2.52, 1 Ti at 2.53", "distance_beyond_the_edge's_row_A": -4.06, "height_over_the_edge's_row_A": 1.92, "most_displaced_atom_of_the_slab": "Ti, by 0.06 Å", "adatom's_Hirshfeld_moment_muB_along_the_top_layer's": 0.0, "change_in_the_work_function_eV": -0.03, "atoms_around_the_adatom_A": "Cu 0.00 0.00 0.00; Ti 1.46 -0.50 -1.99; Ti -1.46 -0.50 -1.99; Ti 0.00 2.07 -1.46; Ti 2.87 2.04 -1.37; Ti -2.87 2.04 -1.37; Ti 0.00 -2.99 -2.39"}, "saddle on the terrace": {"energy_over_the_terrace_site_eV": 0.055, "nearest_neighbours_A": "1 Ti at 2.47, 1 Ti at 2.54, 1 Ti at 2.57", "distance_beyond_the_edge's_row_A": -3.4, "height_over_the_edge's_row_A": 1.91, "most_displaced_atom_of_the_slab": "Ti, by 0.08 Å", "adatom's_Hirshfeld_moment_muB_along_the_top_layer's": 0.0, "change_in_the_work_function_eV": -0.02, "adatom's_rough_share_of_the_motion_along_the_path": 0.7, "atoms_around_the_adatom_A": "Cu 0.00 0.00 0.00; Ti -0.05 -1.16 -2.18; Ti 1.40 1.42 -1.58; Ti -1.48 1.41 -1.56; Ti 2.83 -1.17 -2.02; Ti -2.94 -1.17 -2.03; Ti -0.05 3.70 -1.07; Ti -0.05 0.99 -3.88"}, "site at the brink": {"energy_over_the_terrace_site_eV": 0.108, "nearest_neighbours_A": "1 Ti at 2.48, 1 Ti at 2.49, 1 Ti at 2.54", "distance_beyond_the_edge's_row_A": -1.73, "height_over_the_edge's_row_A": 1.89, "most_displaced_atom_of_the_slab": "Ti, by 0.10 Å", "adatom's_Hirshfeld_moment_muB_along_the_top_layer's": 0.0, "change_in_the_work_function_eV": 0.01, "atoms_around_the_adatom_A": "Cu 0.00 0.00 0.00; Ti -1.48 -0.26 -1.98; Ti 1.49 -0.26 -1.98; Ti 0.01 2.09 -1.45; Ti 0.01 -2.74 -2.37; Ti -2.88 2.05 -1.41; Ti 2.90 2.05 -1.41"}, "saddle of the descent by a hop": {"energy_over_the_terrace_site_eV": 0.892, "nearest_neighbours_A": "2 Ti at 2.47", "distance_beyond_the_edge's_row_A": 1.18, "height_over_the_edge's_row_A": 1.58, "most_displaced_atom_of_the_slab": "Ti, by 0.08 Å", "adatom's_Hirshfeld_moment_muB_along_the_top_layer's": 0.0, "change_in_the_work_function_eV": 0.04, "adatom's_rough_share_of_the_motion_along_the_path": 0.96, "atoms_around_the_adatom_A": "Cu 0.00 0.00 0.00; Ti -1.44 -0.79 -1.85; Ti 1.46 -0.78 -1.84; Ti 0.01 -3.09 -2.18; Ti -1.44 1.39 -3.52; Ti 1.45 1.39 -3.52"}, "saddle of the descent by exchange": {"energy_over_the_terrace_site_eV": 0.402, "nearest_neighbours_A": "1 Ti at 2.44, 1 Ti at 2.53, 1 Ti at 2.55, 1 Ti at 2.88", "distance_beyond_the_edge's_row_A": -0.68, "height_over_the_edge's_row_A": 1.17, "most_displaced_atom_of_the_slab": "Ti, by 1.27 Å, with its neighbours 1 Ti at 2.33, 1 Cu at 2.44, 1 Ti at 2.78 Å", "adatom's_Hirshfeld_moment_muB_along_the_top_layer's": 0.0, "change_in_the_work_function_eV": 0.05, "adatom's_rough_share_of_the_motion_along_the_path": 0.47, "atoms_around_the_adatom_A": "Cu 0.00 0.00 0.00; Ti 0.57 2.12 -1.07; Ti 1.52 -1.38 -1.48; Ti -1.38 -1.48 -1.55; Ti -2.63 0.82 -0.85; Ti 3.08 0.89 -0.89; Ti -1.16 0.71 -3.07; Ti 1.65 0.69 -3.19"}, "site at the step's foot": {"energy_over_the_terrace_site_eV": -0.465, "nearest_neighbours_A": "2 Ti at 2.52, 1 Ti at 2.72, 2 Ti at 2.73", "distance_beyond_the_edge's_row_A": 2.37, "height_over_the_edge's_row_A": -0.22, "most_displaced_atom_of_the_slab": "Ti, by 0.06 Å", "adatom's_Hirshfeld_moment_muB_along_the_top_layer's": 0.01, "change_in_the_work_function_eV": 0.04, "atoms_around_the_adatom_A": "Cu 0.00 0.00 0.00; Ti 1.46 -0.18 -2.04; Ti -1.46 -0.18 -2.04; Ti 0.00 2.30 -1.45; Ti -1.43 -2.31 -0.30; Ti 1.43 -2.31 -0.30; Ti 0.00 -2.62 -2.57; Ti 2.89 2.28 -1.40; Ti -2.90 2.28 -1.40; Ti 0.00 1.13 -3.97"}, "saddle along the step's foot": {"energy_over_the_terrace_site_eV": -0.153, "nearest_neighbours_A": "1 Ti at 2.38, 2 Ti at 2.65", "distance_beyond_the_edge's_row_A": 3.01, "height_over_the_edge's_row_A": -0.31, "most_displaced_atom_of_the_slab": "Ti, by 0.14 Å", "adatom's_Hirshfeld_moment_muB_along_the_top_layer's": 0.01, "change_in_the_work_function_eV": 0.02, "adatom's_rough_share_of_the_motion_along_the_path": 0.79, "atoms_around_the_adatom_A": "Cu 0.00 0.00 0.00; Ti -0.01 -0.84 -2.22; Ti 1.42 1.67 -1.49; Ti -1.44 1.66 -1.49; Ti -0.01 -2.87 -0.42; Ti 2.84 -0.83 -2.01; Ti -2.87 -0.84 -2.01; Ti 2.88 -3.01 -0.33"}}, "clean_surface": {"work_function_eV": {"PBEsol": 4.03, "r²SCAN+rVV10": 3.87, "RPBE": 3.72}, "largest_Hirshfeld_moment_of_an_atom_muB": {"PBEsol": 0.54, "r²SCAN+rVV10": 1.8, "RPBE": 1.23}}, "free_atom": {"moment_muB": {"PBEsol": 1.0, "r²SCAN+rVV10": 1.0, "RPBE": 1.0}}, "notes_on_the_results": {"doubts": ["For the saddle along the step's foot, the program warned in PBEsol that it couldn't confirm the electronic state as the lowest."]}, "run_times": ["r²SCAN+rVV10 relaxation of a bulk metal in the DFT code (2 atoms): 12 s on 8 vCPUs (AMD EPYC).", "r²SCAN+rVV10 relaxation of a clean slab (108 atoms): 258 s on one H100.", "PBEsol relaxation of a bulk metal in the DFT code (2 atoms): 9 s on 8 vCPUs (AMD EPYC).", "PBEsol relaxation of a clean slab (108 atoms): 36 s on one H100.", "PBEsol relaxation of a clean slab (108 atoms): 3,318 s on 16 vCPUs (Intel Xeon 6975P-C).", "search for sites and paths on the learned potential PET-MAD-S v1.6.0 (109 atoms): 986 s on 8 vCPUs (AMD EPYC).", "PBEsol single points that steer the search in the DFT code, 11 runs (109 atoms): 47 to 72 s each on one H100.", "search for sites and paths on the learned potential PET-OMat-S v1.0.0, corrected to the DFT points so far, 12 runs (109 atoms): 231 to 819 s each on 8 vCPUs (AMD EPYC, Intel Xeon).", "PBEsol points that settle a minimum, and its search for lower states, in the DFT code, 3 runs (109 atoms): 77 to 105 s each on one H100.", "PBEsol points that settle a saddle, and its search for lower states, in the DFT code, 4 runs (109 atoms): 90 to 326 s each on one H100.", "PBEsol single point of a clean slab, with the search for lower states, in the DFT code (108 atoms): 70 s on one H100.", "PBEsol states of a free atom in the DFT code (1 atoms): 11 s on 8 vCPUs (AMD EPYC).", "PBEsol single points for the adatom's vibrations in the DFT code, 6 runs (109 atoms): 64 to 74 s each on one H100.", "r²SCAN+rVV10 single point of a clean slab, with the search for lower states, in the DFT code (108 atoms): 91 s on one H100.", "r²SCAN+rVV10 states of a free atom in the DFT code (1 atoms): 31 s on 8 vCPUs (AMD EPYC).", "r²SCAN+rVV10 points that settle a minimum, and its search for lower states, in the DFT code, 8 runs (109 atoms): 86 to 198 s each on one H100.", "r²SCAN+rVV10 points that settle a saddle, and its search for lower states, in the DFT code, 7 runs (109 atoms): 95 to 584 s each on one H100.", "r²SCAN+rVV10 single points that steer the search in the DFT code, 6 runs (109 atoms): 32 to 46 s each on one H100.", "RPBE relaxation of a bulk metal in the DFT code (2 atoms): 9 s on 8 vCPUs (AMD EPYC).", "RPBE relaxation of a clean slab, 2 runs (108 atoms): 24 to 63 s each on one H100.", "RPBE single point of a clean slab, with the search for lower states, in the DFT code (108 atoms): 40 s on one H100.", "RPBE states of a free atom in the DFT code (1 atoms): 11 s on 8 vCPUs (AMD EPYC).", "RPBE points that settle a minimum, and its search for lower states, in the DFT code, 5 runs (109 atoms): 56 to 72 s each on one H100.", "RPBE points that settle a saddle, and its search for lower states, in the DFT code, 4 runs (109 atoms): 71 to 137 s each on one H100.", "RPBE single points that steer the search in the DFT code, 2 runs (109 atoms): 32 to 33 s each on one H100."]}